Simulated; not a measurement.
{"formula": "Li2SrAg2Sb2", "space_group": "R-3m", "property": "optical response and colour of a metal", "method": {"name": "r²SCAN", "program": "dft", "known_error": "In our tests on 21 metals, its reflectance near 633 nm missed the measured one by 4 percentage points in the median, but by 19 to 28 in copper, TiN and AuAl₂, and in an earlier test by 38 in VN."}, "notes": ["The spectrum is that of independent particles, without local fields or spin–orbit coupling. The free electrons' damping isn't calculated, but taken as 0.1 eV. The transitions between bands are smeared by 0.1 eV, and their lifetimes, which would smooth peaks and dips, are left out.", "A reflectance is a flat surface's at normal incidence, and the colour is that of its mirror reflection in daylight. They and ε are means over polarisations. The film is free-standing and has that mean ε, and the sunlight is AM1.5G. The sphere is far smaller than the wavelength, and a value for a range is a mean over photon energy.", "r²SCAN puts the filled d bands of Ag too high, so any transitions from them begin too low, in a true metal by some tenths of an eV."], "caution": "Some of these results are doubtful; see the notes after them.", "structure": {"cell": {"a": 4.721, "c": 25.264}, "sites": [["Li", "6c", 0, 0, 0.1381], ["Sr", "3a", 0, 0, 0], ["Ag", "6c", 0, 0, 0.4358], ["Sb", "6c", 0, 0, 0.2498]], "relaxed_in": "r²SCAN", "starting_structure": "a calculated one, made by putting other elements into a structure from the Materials Project or the Crystallography Open Database and relaxing it with the learned potential PET-OMat"}, "values": {"unscreened_plasma_energy_of_free_electrons_eV": null, "polarisation_of_plasmon_and_onset": "none, as they are those of the mean ε", "lowest_plasmon_eV": null, "interband_onset_eV": null, "reflectance_percent": {"450 nm": 45, "550 nm": 44, "633 nm": 45, "650 nm": 46}, "permittivity_at_633_nm": {"ε1": 16, "ε2": 16}, "interband_ε2": {"0.5 eV": 0.66, "0.75 eV": 0.39, "1 eV": 1.0, "1.25 eV": 1.5, "1.5 eV": 2.7, "2 eV": 16, "3 eV": 12, "5 eV": 7.9}, "colour_CIELAB": {"L*": 73, "a*": 0, "b*": 0, "C*": 1}, "sunlight_absorbed_by_an_opaque_piece_percent": 60, "daylight_through_a_10_nm_film_percent": 26, "width_of_hyperbolic_range_eV": 0.0, "absorption_of_a_small_sphere_in_water_um2_per_um3": {"400 to 700 nm": 11, "700 to 1350 nm": 0.85}, "mean_interband_ε2_from_800_to_2500_nm": 1.2}, "ground_state": {"method": "r²SCAN", "program": "dft", "energy_above_hull_meV_per_atom": 0, "magnetic_order": "none"}, "notes_on_the_results": {"notes": ["In this method it is a semimetal, whose few free carriers depend on how the Fermi level is smeared. Their plasma energy comes out about 1.3 eV (1.4 across c and 1.0 along c), which is too rough to count as a value, and the plasmon gets none either.", "Up to 8 eV, the mean ε₂ of the transitions between bands has local peaks of 17 at 2.5 eV and 13 at 4.0 eV. It is already over 1 at 0.3 eV, the lowest energy that is looked at, so no onset is given. But it falls under 1 higher up. Counting only energies below 5 eV, it stays there longest from 0.39 eV, and that stretch ends at 0.98 eV.", "At 633 nm, depending on the polarisation, it reflects 48% across c and 40% along c, a contrast of 9 points by the unrounded values.", "The absorption of a small sphere of it in water has no strong, clear peak between 0.5 and 5 eV, but rises to 64 μm² per μm³ by 5 eV. The sphere's plasmon needs ε₁ near −3.5 and a small ε₂.", "From 3.81 eV to 4.66 eV, ε₁ is negative for one polarisation and positive for another, and that is the widest of several such stretches. But to count as hyperbolic it has to be larger in size than ε₂ in both, and no such range is 0.05 eV wide. Within that stretch it comes nearest at 4.09 eV, where ε is −3.8 + 11i across c and 4.1 + 12i along c.", "The remaining notes are on the crystal's structure and ground state.", "The ground state's bands, in r²SCAN, touch or overlap only slightly, and that functional can close a real gap."]}, "run_times": {"this_property": ["r²SCAN single point with independent-particle optics (7 atoms, 400 k-points, 94 bands, k·p interpolation between the k-points): 57 s on 4 vCPUs (Intel Xeon)."]}}